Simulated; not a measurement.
{"property": "energy of a planar fault in a random alloy", "host": "Al", "host_structure": "fcc", "alloy": "Al(1−x)Li(x) at x = 0.083", "fault": "intrinsic stacking fault on (1 1 1)", "series": ["The intrinsic stacking fault on (1 1 1) in fcc Al(1−x)Li(x)", "The intrinsic stacking fault on (1 1 1) in fcc Al with a guest on a twelfth of the sites of Al"], "definition": "The energy is the excess over the same cell before it slips, for each unit of area. It's the mean over six planes, each slipped in turn, with no atoms changing places, and so with no segregation. The alloy is taken as random, in the host's structure, and needn't be stable so.", "method": "r²SCAN in our DFT code, with plane waves and PAW, in a leaning periodic cell of 72 atoms with no vacuum, and one fault in its 14 Å. The cell is a special quasirandom one of our own making, with as many guests in each plane, annealed so that their pairs, and the changes in those on slipping, are near a random alloy's. Its volume and atoms were relaxed. After each slip the atoms and the cell's height relaxed again. The plane waves faded out smoothly about a cutoff of 300 eV, with Gaussian smearing of 0.2 eV, and energies are taken to zero width. It was relaxed on 4×4×3 k-points, and its energy is on 9×9×6. Our DFT code's search for lower electronic states ran on each final structure, on the coarser mesh, and included magnetic ones. PBEsol and RPBE repeated every slip as single points on r²SCAN's structures, at 300 and 300 eV. The structures were scaled by 1.005 for PBEsol and 1.018 for RPBE, which brings the pure host to that functional's own volume. As one of a random few per cent, r²SCAN's single points were repeated in VASP 6.6.1, at 520 eV and from our DFT code's moments, on the coarser mesh and with our DFT code's change to the finer one added. There is no spin–orbit coupling, and no vibration or temperature. r²SCAN took 3 such cells, from different seeds, and the energy is their mean. The other methods took the first alone, and add r²SCAN's change from that to the mean. The details below are the first's.", "known_errors": "The changes from the pure host missed their check against six measured alloys, of Cu, Ag, Ni and Ge. All fell, as measured, but five fell too far, and the median error was 91% (19 mJ/m²). In Cu that can take the energy below zero, where the measured ones stay positive. The one semiconductor was GeSi, whose measured change is within its own error. Real alloys needn't be random. Denser k-meshes moved three metallic alloys' energies by about 2 mJ/m² or less, which is up to a third of a small one. Six pure metals in this short cell were within 3 mJ/m² of their own records, which is 16% for Ag. Dilute cells from different seeds can be alike, and then understate the error. ", "fault_energy_mJ_per_m2": {"r2SCAN": 143, "PBEsol": 128, "RPBE": 120, "r2SCAN in VASP": 143}, "agreement": "The methods agree on the sign. They span 23, or 17% of their mean size.", "by_cell_r2SCAN_mJ_per_m2": [142, 142, 147], "by_slip_mJ_per_m2": {"r2SCAN": [132, 134, 138, 154, 145, 146], "PBEsol": [117, 118, 124, 138, 129, 130], "RPBE": [110, 110, 117, 130, 122, 121], "r2SCAN in VASP": [132, 134, 138, 154, 145, 146]}, "standard_deviation_of_single_slips_r2SCAN_mJ_per_m2": 8.4, "at_the_fault_r2SCAN": {"on_the_coarser_mesh_mJ_per_m2": 149, "expansion_along_the_normal_ang": 0.04, "bonds_across_a_plane": {"Al–Al": {"count": 30.3, "mean_ang": 2.844}, "Al–Li": {"count": 5.3, "mean_ang": 2.836}, "Li–Li": {"count": 0.3, "mean_ang": 2.829}}}, "before_the_slip_r2SCAN": {"a_ang": 3.998, "a_over_the_host's": 1.0008, "bonds_in_the_cell": {"Al–Al": {"count": 362.0, "mean_ang": 2.829}, "Al–Li": {"count": 68.0, "mean_ang": 2.818}, "Li–Li": {"count": 2.0, "mean_ang": 2.824}}, "cell_ang": [[8.481, -4.897, 0.0], [0.0, 9.793, 0.0], [0.0, 0.0, 13.849]], "atoms_ang": ["Al 1.417 0.820 1.163", "Al 2.832 3.263 1.156", "Al 4.250 0.812 1.157", "Al 5.649 3.262 1.150", "Al 7.051 0.812 1.157", "Al -0.008 8.161 1.155", "Al 1.412 5.711 1.153", "Al 2.849 -1.629 1.149", "Al 4.252 5.714 1.159", "Li 5.655 -1.633 1.151", "Al 7.056 -4.077 1.151", "Al -0.018 3.264 1.150", "Al 2.843 1.637 3.475", "Al 4.244 4.083 3.475", "Al 5.651 1.649 3.482", "Al 7.063 4.093 3.466", "Al -0.009 6.531 3.457", "Al 1.420 -0.815 3.459", "Al 2.841 6.535 3.458", "Al 4.254 -0.814 3.465", "Li 5.659 -3.259 3.459", "Al 7.053 -0.812 3.461", "Al -0.011 1.639 3.461", "Al 1.408 4.080 3.465", "Al 0.007 0.006 5.774", "Al 1.421 2.445 5.768", "Al 2.840 0.011 5.766", "Li 4.245 2.454 5.782", "Al 5.650 0.023 5.795", "Al 7.062 2.452 5.782", "Al -0.016 4.899 5.772", "Al 1.419 7.344 5.770", "Al 2.829 4.887 5.775", "Al 4.252 -2.444 5.762", "Al 5.649 4.909 5.761", "Al 7.057 -2.444 5.759", "Al 1.420 0.824 8.087", "Al 2.830 3.257 8.081", "Al 4.242 0.828 8.082", "Al 5.654 3.257 8.073", "Li 7.063 0.824 8.076", "Al 0.004 8.154 8.081", "Al 1.405 5.712 8.079", "Al 2.838 -1.631 8.076", "Al 4.246 5.711 8.075", "Al 5.659 -1.620 8.077", "Al 7.063 -4.077 8.078", "Al -0.017 3.271 8.073", "Li 2.826 1.625 10.394", "Al 4.240 4.066 10.385", "Al 5.651 1.614 10.389", "Al 7.060 4.073 10.382", "Al -0.007 6.519 10.380", "Al 1.414 -0.808 10.386", "Al 2.838 6.527 10.391", "Al 4.243 -0.811 10.389", "Al 5.651 -3.269 10.379", "Al 7.060 -0.815 10.382", "Al 0.000 1.634 10.391", "Al 1.423 4.070 10.385", "Al -0.011 0.000 12.697", "Al 1.420 2.443 12.691", "Al 2.836 -0.001 12.693", "Al 4.245 2.427 12.681", "Li 5.648 -0.008 12.692", "Al 7.061 2.430 12.696", "Al -0.013 4.890 12.701", "Al 1.410 7.344 12.692", "Al 2.838 4.889 12.698", "Al 4.254 -2.454 12.695", "Al 5.652 4.883 12.684", "Al 7.054 -2.449 12.689"]}, "run_times": ["r²SCAN relaxation of the perfect crystal, in our DFT code (1 atoms): 9 s on 8 vCPUs (AMD EPYC).", "r²SCAN relaxation and single point of the perfect alloy, in our DFT code, 3 runs (72 atoms): 156 to 227 s each on 16 vCPUs (AMD EPYC).", "r²SCAN relaxation and single point of the alloy, slipped on one plane, in our DFT code, 18 runs (72 atoms): 153 to 224 s each on 16 vCPUs (AMD EPYC).", "PBEsol search for the perfect crystal's volume, in our DFT code (1 atoms): 4 s on 8 vCPUs (AMD EPYC).", "PBEsol single points on r²SCAN's structures, in our DFT code, 7 runs (72 atoms): 85 to 122 s each on 16 vCPUs (AMD EPYC).", "RPBE search for the perfect crystal's volume, in our DFT code (1 atoms): 5 s on 8 vCPUs (AMD EPYC).", "RPBE single points on r²SCAN's structures, in our DFT code, 7 runs (72 atoms): 89 to 124 s each on 16 vCPUs (AMD EPYC)."]}